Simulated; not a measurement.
{"formula": "ZnGaAlO4", "space_group": "Imma", "property": "point defect", "of": {"defect": "Mg on Ga's site"}, "method": {"name": "r²SCAN supercell at one k-point, searched from several starting structures in PBEsol, relaxed in VASP, given its energies by single points in our DFT code, corrected for its size, and set against HSE06's band edges", "program": "VASP 6.6.1 for the supercells' structures, with our DFT code for their energies, our DFT code for the band edges and the permittivity, and pydefect 0.10.1 for the correction", "known_error": "Twenty-four acceptors' levels were 0.26 eV from measured ones on average, and mostly too deep, and localised holes were up to 0.8 eV too deep; formation energies were 0.5 eV off for Schottky and Frenkel pairs, nearly all in halides, and a like calculation of neutral oxygen vacancies was 0.8 eV off. All those tests but the oxygen vacancies' had VASP's energies for the supercells, and not our DFT code's. The cells weren't relaxed again in our DFT code, which would usually change the energies only slightly. A capture's relaxation and emission peak are more sensitive to that."}, "notes": ["Charges from +1 to −1 were calculated, in a supercell of 84 atoms whose images lie 10.0 Å apart. There, at one mean-value k-point, away from Γ, VASP relaxed nine defect structures with PBEsol, and then, with r²SCAN, the best at each charge that the defect held. A relaxation stops, often at its first step in the second functional, once it is predicted to gain under 4 meV more in the first or 8 meV in the second, and that gain is counted. One that runs out of steps may have up to 50 meV left. The size correction (after Kumagai and Oba) uses a static permittivity of 9.4 to 9.7 by axis.", "The remaining notes are on the crystal's structure and ground state.", "The gap in r²SCAN is typically 20 to 30% too narrow, by our tests."], "caution": "Some of these results are doubtful; see the notes after them.", "values": {"host_band_gap_eV": 5.1, "stable_charges": [0, -1], "further_charges_may_be_stable": true, "transition_levels": [{"charges": "0/-1", "above_valence_band_eV": 1.13, "below_conduction_band_eV": 3.97, "kind": "hole localised at the defect"}], "formation_energy_with_fermi_level_at_valence_band_top_eV": {"0": 1.74, "-1": 2.88}, "formation_energy_with_fermi_level_in_mid_gap_eV": 0.33, "growth_for_these_energies": {"favours_the_defect": "most", "chemical_potentials_from_elements_at_0_K_eV": {"Mg": -4.87, "Ga": -3.76}, "in_equilibrium_with": ["the phases into which the crystal would decompose, in its place", "O₂ gas at 1000 K and 1 bar", "solid ZnAl₂O₄ from the Materials Project", "solid ZnGa₂O₄ from the Materials Project", "solid ZnO from the Materials Project", "solid MgGaAlO₄ from OQMD"]}, "unpaired_electrons": {"0": 1, "-1": 0}, "capture_of_a_carrier": {"charge_before": 0, "captures": "electron", "zero_phonon_line_eV": 3.97, "relaxation_energy_eV": 1.05, "mean_phonon_energy_meV": 67, "huang_rhys_factor": 15.7, "classical_barrier_to_nonradiative_capture_eV": 2.04, "emission_peak_if_radiative_eV": 2.92, "emission_width_at_300_K_eV": 0.67}}, "structure": {"cell": {"a": 5.76, "b": 5.835, "c": 8.22}, "sites": [["Zn", "4e", 0, 0.25, 0.6266], ["Ga", "4a", 0, 0, 0], ["Al", "4c", 0.25, 0.25, 0.25], ["O", "8h", 0, 0.0309, 0.2414], ["O", "8i", 0.2298, 0.25, 0.0176]], "relaxed_in": "r²SCAN", "starting_structure": "a calculated one from the Alexandria database"}, "ground_state": {"method": "r²SCAN", "program": "our DFT code", "energy_above_hull_meV_per_atom": 8, "magnetic_order": "none"}, "notes_on_the_results": {"notes": ["Aligned by the mean electrostatic potential, HSE06's valence-band top lies 0.88 eV below r²SCAN's, and its conduction-band bottom 0.29 eV above r²SCAN's, whose gap is 3.93 eV with the supercell's settings. Unless it is said below, a deep level stays put while those edges move, so its depth changes by that edge's shift.", "The formation energies and levels are from single points in our DFT code with r²SCAN, at the same k-point, on the structures that VASP relaxed: the perfect cell's and the defect's at charges of +1, 0 and −1, and also as the trapped hole distorts it. The elements' energies are our DFT code's too, as the chemical potentials are. The structures, the spins, the orbitals that decide which states count and the relaxation that follows a capture are VASP's. So are r²SCAN's own gap and band edges above, and the energy by which the perfect crystal traps a carrier, which therefore compares only roughly with the energies here.", "At the level (0/−1) the hole is localised on a single O (one with 2 Al, 1 Mg and 1 Zn neighbours). Its energy is taken from the orbital that it empties, in the distorted cell with that orbital filled, since r²SCAN would spread it out, and moves with the valence-band top from r²SCAN to HSE06. It isn't known whether the defect can turn positive, since no starting structure put a second hole into the first one's distortion.", "At a charge of −1, it has 6 O at 2.04 Å, where Ga had 6 O at 1.98 Å. At a charge of 0 the defect has the localised hole. 65% of its orbital is on one O, with 6% on one Zn nearby. The O's 2 bonds to Al, of 1.89 Å, lengthen by 0.09 Å, its bond to Zn, of 1.93 Å, lengthens by 0.05 Å, and its bond to Mg, of 2.05 Å, lengthens by 0.23 Å.", "These energies put the crystal 8 meV per atom above its competing phases of other formulas, which is within the functional's error, so it is taken as level with them, which narrows the chemical potentials' range or fixes them.", "At a charge of 0 the defect can capture an electron from the conduction-band bottom, which frees 3.97 eV. The atoms then move, by 1.5 amu^½ Å in mass-weighted distance, and give 1.05 eV to phonons, so the emission peaks at 2.92 eV. Of that relaxation, 0.36 eV is the correction for the cell's size, mostly for the ions' polarisation beyond it. The motion and its forces are only those within the cell. By the forces that set off that motion, the phonons' mean energy is 67 meV, and so the Huang–Rhys factor is 16. That makes the band 0.62 eV wide at half its height in the cold, and 0.67 eV at 300 K. The two states' parabolas cross 2.0 eV up, which is the classical barrier to capture without light. Any error in HSE06's gap passes into these energies. Stiff modes rule the phonons' mean energy, so the Huang–Rhys factor is a lower bound. In our tests in GaN, this method's emission peaks were 0.15 to 0.9 eV too low.", "By this method a hole also traps itself in the perfect crystal, by 0.31 eV, so no more than the rest of its depth binds it to the defect.", "O₂ is taken as no richer than at 1000 K and 1 bar, and all else is at 0 K. With the Fermi level less than 2.22 eV below the conduction-band bottom its energy is below zero, so it would form until it had pushed the Fermi level back.", "Only the nearest neighbours are listed, so longer bonds may be left out. HSE06 often makes so wide a gap too narrow, by a few tenths of an eV or, in the widest, by over 2 eV, so levels may lie further from one edge or both than is given, and one just inside the true gap may be missed. The edges' error also passes into the formation energies of charged states, and of those with a shallow or localised carrier."]}, "run_times": {"this_property": ["Our DFT code, r²SCAN single point (14 atoms, 4×4×4 k-mesh): 5 s on 4 vCPUs (Intel Xeon 6975P-C).", "Our DFT code, HSE06 single point with band energies (14 atoms, 48 k-points, bands at 2 k-points): 25 s on 16 vCPUs (Intel Xeon).", "Our DFT code, r²SCAN single point with band energies (14 atoms, 5×5×5 k-mesh, bands at 4 k-points): 9 s on 4 vCPUs (Intel Xeon 6975P-C).", "Our DFT code, r²SCAN DFPT Γ-point phonons, permittivity and Born charges with their ground state (14 atoms, 4×4×4 k-mesh, further k-points of its own for the field's response): 63 s on 4 vCPUs (Intel Xeon 6975P-C).", "pydefect, finite-size charge corrections, 16 runs: 3 to 5 s each on 4 vCPUs, summing to 57 s.", "Our DFT code, r²SCAN single point, 5 runs (84 atoms, 1 k-point): from 42 s to 82 s (spin-polarised, charged cell) on 4 vCPUs (Intel Xeon), summing to 5.0 min.", "Our DFT code, r²SCAN single point with band energies (14 atoms, 5×5×5 k-mesh, bands at 16 k-points): 23 s on 4 vCPUs (Intel Xeon).", "Its runs, timed or not, include those on the perfect crystal, and any on an element, but not those behind its hull of competing phases."]}}